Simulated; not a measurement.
{"material": "amorphous Si oxynitride with 76% N", "nominal_atomic_percent": {"N": 44.97, "O": 14.2, "Si": 40.83}, "how_its_cells_were_made": "The learned potential PET-MAD-S 1.6 cooled 6 melts of about 98 atoms (starting temperature 4000 to 4300 K) at 87 to 94 K/ps, with its pressure corrected to DFT's, to 45% of their starting temperature, and then to 300 K in a few ps. VASP, in r²SCAN+rVV10 without spin, then relaxed each glass's atoms and volume at 0 K. Springs kept the hot anions from pairing. So fast a quench leaves more disorder than a real glass has, and the composition may really crystallise or unmix.", "cell": "Number 1 of 6. One cell's values scatter about the glass's.", "atoms_in_the_cell": {"N": 44, "O": 14, "Si": 40}, "structure": {"method": "A learned potential's quench, last relaxed in r²SCAN+rVV10 by our DFT code.", "cubic_cell_side_angstrom": 10.402, "positions_angstrom": {"N": [[4.39, 7.64, 2.84], [6.22, 1.83, 3.55], [3.66, 10.36, 3.88], [4.88, 4.22, 4.55], [2.29, 8.04, 4.56], [2.04, 10.18, 9.28], [8.77, 0.61, 2.61], [7.4, 4.96, 9.2], [7.18, 8.73, 8.95], [0.28, 3.44, 2.35], [0.14, 8.85, 1.66], [0.05, 4.54, 7.17], [1.09, 0.81, 2.78], [4.85, 0.21, 9.56], [1.14, 9.06, 7.02], [6.21, 6.03, 1.18], [3.53, 6.09, 6.18], [7.11, 7.19, 3.61], [6.43, 1.2, 7.42], [5.56, 8.61, 0.95], [4.93, 8.31, 5.37], [1.04, 5.94, 1.36], [1.04, 7.51, 9.94], [9.68, 5.64, 3.2], [3.46, 0.67, 7.21], [5.94, 6.77, 7.58], [2.92, 3.56, 6.64], [0.59, 6.75, 5.67], [4.14, 4.12, 1.74], [8.67, 7.25, 0.5], [2.47, 1.87, 0.63], [2.23, 5.16, 3.85], [9.12, 7.3, 7.66], [2.1, 4.92, 9.2], [9.94, 9.43, 9.51], [3.57, 6.64, 0.44], [6.3, 9.73, 3.51], [1.18, 2.39, 7.91], [3.1, 2.51, 3.27], [9.29, 1.9, 6.36], [8.69, 4.5, 0.79], [2.78, 9.36, 1.01], [7.61, 4.3, 3.39], [10.22, 9.61, 4.62]], "O": [[8.96, 2.82, 8.74], [4.71, 1.14, 1.62], [7.37, 8.45, 6.03], [1.72, 1.35, 5.37], [9.13, 9.85, 7.11], [7.57, 2.21, 0.37], [10.09, 1.44, 0.56], [5.45, 4.25, 7.18], [7.08, 3.14, 5.65], [7.89, 0.52, 5.18], [7.69, 10.08, 0.43], [4.9, 4.75, 9.56], [8.42, 5.79, 5.65], [3.68, 8.41, 7.75]], "Si": [[7.42, 0.6, 3.6], [6.03, 7.42, 2.22], [9.47, 0.27, 5.8], [4.23, 4.5, 6.15], [4.69, 5.36, 0.64], [2.36, 1.95, 6.77], [1.16, 9.14, 0.01], [6.11, 9.53, 10.07], [8.52, 8.75, 10.05], [7.69, 5.83, 0.32], [2.35, 1.11, 3.88], [8.15, 3.54, 9.91], [2.56, 9.62, 7.8], [10.29, 10.02, 2.88], [8.56, 1.05, 0.94], [9.06, 4.19, 2.4], [3.88, 8.12, 1.22], [5.92, 5.22, 8.38], [10.02, 2.89, 7.51], [2.19, 6.37, 5.09], [0.92, 2.0, 1.53], [9.76, 6.02, 6.62], [4.98, 0.79, 7.95], [3.69, 2.47, 1.64], [3.79, 8.62, 4.12], [7.4, 7.77, 7.52], [6.48, 8.41, 4.69], [3.19, 0.31, 0.03], [3.59, 4.16, 3.42], [10.07, 8.8, 7.94], [5.07, 0.58, 3.16], [0.89, 8.45, 5.42], [8.19, 5.84, 4.04], [0.85, 5.07, 2.77], [2.01, 6.13, 10.28], [6.39, 3.42, 4.2], [1.69, 4.12, 7.87], [7.54, 1.8, 6.37], [10.39, 7.24, 0.98], [4.51, 7.4, 6.76]]}}, "density": {"method": "The volume that VASP's r²SCAN+rVV10 gave after the learned potential's quench.", "known_error": "It was 4% from the measured density (root mean square) in 45 oxide glasses and dense films.", "g_per_cm3": 2.9}, "thermal_conductivity": {"method": "Calculated by the harmonic theory of Allen and Feldman, in r²SCAN+rVV10 without spin, by our plane-wave PAW DFT code. That relaxed the cell's atoms again at its volume, to 0.003 eV/Å, and found its force constants by perturbation theory, at 500 eV and Γ. They were interpolated to 4×4×4 wavevectors, with the long-ranged forces of the Born charges. A mode's diffusivity sums its couplings to the others by the heat flux, and we gave that sum's delta function a Gaussian's standard deviation of 1.9 meV, which is four spacings of the lower half of the modes. The modes have Bose–Einstein statistics, and the structure is frozen at every temperature. Anharmonicity, the long free paths of sound waves, any electrons' heat and a film's interfaces are left out.", "known_error": "It usually reads low, and it failed its check on films. For about 55 bulk oxide glasses at room temperature, it gave a median 0.8 of the measured value, and 0.65 to 1.1 for eight in ten. About a quarter of those were measured as diffusivities, which we multiplied by our own heat capacities. For 19 oxide and nitride films the median was 0.8 too, but that range was 0.5 to 1.6, and it predicted the changes between one laboratory's films no better than assuming none. In–Zn and In–Ga–Zn oxides read 0.45 to 0.75, and no oxide of Hf or Zr could be checked. Other temperatures are nearly unchecked, and the cold values can be much lower still, as Si₃N₄'s was at 100 K.", "cautions": ["Some of these results are doubtful; see the notes after them."], "at_300_k_w_per_m_k": 1.37, "along_x_y_and_z_at_300_k_w_per_m_k": [1.56, 1.32, 1.22], "by_temperature_w_per_m_k": {"100 K": 0.498, "150 K": 0.805, "200 K": 1.05, "250 K": 1.23, "300 K": 1.37, "400 K": 1.56, "500 K": 1.67, "600 K": 1.75}, "notes_on_the_results": {"cautions": ["In this cell, halving or doubling the Gaussian changes the value at 100 K by 17%."]}}, "dielectric_response": {"method": "Perturbation theory in r²SCAN+rVV10 by our DFT code, on a shifted 2×2×2 mesh, with the ions' part from the harmonic modes at Γ. One soft mode can dominate that part in a cell.", "known_error": "These weren't themselves checked against measurements. In 356 oxide cells both constants were a median 2% above those of a method in VASP, whose static constant erred by about 25% against measured oxides. That one was 1.6 to 1.8 times too high for five of nine films with much La or Zr, and only 0.4 to 0.6 of the four highest measured constants, those of Nb₂O₅, SrTa₂O₆, LaLuO₃ and a bismuth borate.", "electronic_dielectric_constant": 3.65, "static_dielectric_constant": 7.11, "mean_born_charges_e": {"N": -2.34, "O": -1.99, "Si": 3.27}}, "run_times": ["r²SCAN+rVV10 relaxation, perturbation theory with a field and Allen–Feldman sums in our DFT code (98 atoms): 308 s on 16 vCPUs (AMD EPYC)."]}